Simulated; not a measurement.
{"formula": "BaSr3Pt8", "space_group": "R3m", "property": "plasma frequency and Fermi velocity", "method": {"name": "r²SCAN", "program": "The DFT code and BoltzTraP2 26.3.1", "known_error": "In our tests on 28 metals, its plasma frequencies missed the measured ones by 13% in the median and were mostly too high, most of all in the magnets Fe and FeSn, at 1.7 and 2.6 times the measured."}, "notes": ["BoltzTraP2 interpolated the bands from 266 irreducible k-points. The sums over the Fermi surface are at 300 K, without spin–orbit coupling. The plasma frequency is Drude's, unscreened. All electrons are taken to have one mean free path λ, which isn't calculated. Correlations that make electrons heavier are left out."], "structure": {"cell": {"a": 5.556, "c": 27.283}, "sites": [["Ba", "3a", 0, 0, 0], ["Sr", "3a", 0, 0, 0.1253], ["Sr", "3a", 0, 0, 0.5002], ["Sr", "3a", 0, 0, 0.6249], ["Pt", "3a", 0, 0, 0.3123], ["Pt", "3a", 0, 0, 0.8129], ["Pt", "9b", 0.166, 0.834, 0.3975], ["Pt", "9b", 0.1677, 0.8323, 0.8946]], "relaxed_in": "r²SCAN", "starting_structure": "a calculated one from the Alexandria database"}, "values": {"plasma_frequency_eV": 3.89, "rms_fermi_velocity_1e5_m_per_s": 4.52, "resistivity_times_mean_free_path_1e-16_ohm_m2": 15.9, "lowest_plasma_frequency_eV": 3.82, "highest_plasma_frequency_eV": 4.02, "resistivity_times_mean_free_path_along_best_axis_1e-16_ohm_m2": 14.5, "resistivity_times_mean_free_path_along_worst_axis_1e-16_ohm_m2": 16.8}, "ground_state": {"method": "r²SCAN", "program": "dft", "energy_above_hull_meV_per_atom": 6, "magnetic_order": "none"}, "notes_on_the_results": {"notes": ["The plasma frequency is 3.82 eV in the ab plane and 4.02 along c, with a root mean square of 3.89. On their own k-mesh, these sums have 0.57 states per eV and atom at the Fermi level.", "The resistivity times λ is 16.8 × 10⁻¹⁶ Ω m² in the ab plane and 14.5 along c, with a harmonic mean of 15.9."]}, "run_times": {"this_property": ["r²SCAN single point with band energies (12 atoms, 196 k-points, bands at 42 k-points): 38 s on 4 vCPUs (Intel Xeon).", "r²SCAN single point with band energies, 4 runs (12 atoms, 196 k-points): from 20 s (bands at 98 k-points) to 50 s (bands at 320 k-points) on 16 vCPUs (AMD EPYC), summing to 2.6 min.", "BoltzTraP2, band interpolation and Boltzmann transport, 3 runs (12 atoms): from 6 s (7 bands, 42 irreducible k-points) to 8 s (7 bands, 266 irreducible k-points) on 4 vCPUs (Intel Xeon), summing to 20 s.", "Together these used 45 vCPU-minutes."]}}